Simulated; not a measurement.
{"formula": "Rb3AcPu2O9", "space_group": "C2", "property": "magnetic ground state among collinear orders", "method": {"name": "r²SCAN+U (U = 1 eV on Pu)", "program": "dft", "known_error": "Our tests don't give its error for the magnetic order of a compound of Np or Pu, and it can choose the wrong order, or give one to a crystal that really has none."}, "notes": ["The moments are spins alone, and a site's is that within a sphere whose radius is about 0.4 of its atom's shortest bond.", "A label such as O5 counts that element's sites, in the structure's order.", "The values with spin–orbit coupling rest on a further run, with no atom moved and the spins started along c. All the others leave it out. A small change in an actinide's spin doesn't show that the coupling matters little.", "The moments on plutonium are the spins alone, without the orbital moment, which opposes the spin and is usually as large or larger. The real moments on plutonium, and their order, may be quite different, or they may vanish.", "With spin–orbit coupling a gap in r²SCAN+U is usually too narrow, so it needn't be nearer the real one than the gap without."], "caution": "Some of these results are doubtful; see the notes after them.", "values": {"magnetic_order": "antiferromagnetic", "kind_of_order_is_decided_in_this_method": true, "net_moment_μB_per_formula_unit": 0.0, "site_moments_μB": {"Pu": [2.04, -2.04], "O5": [0.09, -0.09], "O3": [0.12, -0.12], "O2": [0.03, -0.03], "O4": [0.1, -0.1]}, "with_spin_orbit": {"sizes_of_spin_moments_μB": {"Pu": 1.84}}, "without_it_on_the_same_k_points": {"sizes_of_spin_moments_μB": {"Pu": 2.04}}, "list_of_orders": [{"order": "the ground state's order (spins opposed in all of the Pu–Pu pairs at 4.31 Å, all at 4.37 Å and all at 6.40 Å)", "energy_meV_per_magnetic_atom": -14.0}, {"order": "spins opposed in all of the Pu–Pu pairs at 4.31 Å, all at 4.37 Å and none at 6.40 Å", "energy_meV_per_magnetic_atom": -12.3}, {"order": "spins opposed in all of the Pu–Pu pairs at 4.31 Å, none at 4.37 Å and 1/3 at 6.40 Å", "energy_meV_per_magnetic_atom": -10.0}, {"order": "spins opposed in all of the Pu–Pu pairs at 4.31 Å, none at 4.37 Å and 2/3 at 6.40 Å", "energy_meV_per_magnetic_atom": -8.1}, {"order": "parallel spins", "energy_meV_per_magnetic_atom": 0}]}, "structure": {"cell": {"a": 10.849, "b": 6.288, "c": 7.68, "beta": 90.36}, "sites": [["Rb", "2a", 0, 0, 0], ["Rb", "4c", 0.1663, 0.4949, 0.6665], ["Ac", "2b", 0, 0.0007, 0.5], ["Pu", "4c", 0.1653, 0.4932, 0.1569], ["O", "2a", 0, 0.5072, 0], ["O", "4c", 0.0885, 0.2547, 0.3099], ["O", "4c", 0.0934, 0.7063, 0.3065], ["O", "4c", 0.1807, 0.9876, 0.6937], ["O", "4c", 0.2411, 0.2802, 0.0034]], "relaxed_in": "r²SCAN+U (U = 1 eV on Pu)", "starting_structure": "a calculated one from the Alexandria database"}, "ground_state": {"method": "r²SCAN+U", "program": "dft", "energy_above_hull_meV_per_atom": 56}, "notes_on_the_results": {"notes": ["By their coarse meshes of k-points, the list's energies can be several meV off.", "The crystal's relaxation began in space group P-3m1 with 15 atoms in the primitive cell, and didn't keep that symmetry.", "Spins are opposed in all of the Pu–Pu pairs at 4.31 Å and in all at 4.37 Å. The spins form alternating (001) layers, 2.4 to 5.3 Å apart. The pairs that O bridges at over 140° are Pu–O–Pu at 4.31 Å (175°) and 4.37 Å (174°), all opposed.", "This is the lowest state found from ten collinear starts. The list's distances and energies, per Pu, are from rougher runs with fewer k-points, on the structure relaxed from parallel spins. With the full k-points, and relaxed only where that promised a gain, this state lies 14.3 meV per Pu below parallel spins. Relaxing this order promised next to no gain, so its structure is the one to which the parallel start relaxed. The list leaves out further states, from −5.3 up.", "The electrons with a U may settle in several states, and this is the lowest that a search found in this cell. The orbitals with a U have less symmetry than the starting structure, and the atoms were free to follow. An order of f orbitals can distort a crystal far more here than it really does. A run that starts from free atoms' orbitals, with high parallel spins, ends instead in a metal. That lies 28 meV per atom above the lowest state that a search of the orbitals finds, with both on a starting guess that a learned potential had relaxed and DFT hadn't."]}}